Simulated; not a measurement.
{"formula": "BaSrAg2", "space_group": "Amm2", "property": "relaxed structure and formation energy", "method": {"name": "r²SCAN", "program": "dft", "known_error": "On alloys and other crystals with few anions or none in our tests, it missed measured formation enthalpies by 0.05 eV per atom and volumes by 1.5% on average. Its competing phases and elements may have used any of our builds. Put on one zero, their energies agreed within 0.13 meV per atom in nine of ten, but about one magnetic run in fifty ended in another state."}, "notes": ["A learned potential took the relaxation's first steps, and DFT finished it. No distortion of lower symmetry was looked for, except any that an order of spins or orbitals brings, so the crystal may be unstable against one.", "The hull is built from a list of measured and predicted phases of these elements, in the same method. Most of those were relaxed by a learned potential and then loosely by DFT, which in a few left the potential's cell as it was.", "In our tests the cohesive energies of 22 transition metals missed by 0.4 eV per atom on average, and a compound carries its elements' errors in proportion.", "The states at the Fermi level are averaged over about 0.1 eV.", "A label such as Ag1 counts that element's sites, in the structure's order.", "The formation energy is relative to bcc Ba, fcc Sr (ferromagnetic in r²SCAN, unlike the real metal; the moments lower that metal by about 8 meV per Sr atom) and fcc Ag.", "Our list of phases has no other structure of this formula, so none was compared."], "values": {"formation_energy_eV_per_atom": -0.269, "energy_above_hull_meV_per_atom": 8, "cohesive_energy_eV_per_atom": 2.66, "band_gap_eV": 0.0, "states_at_fermi_level_per_eV_per_atom": 0.68, "unenhanced_sommerfeld_coefficient_mJ_per_K2_per_mol_of_atoms": 1.6, "density_g_per_cm3": 5.37, "volume_Å3_per_atom": 34.1, "magnetic_order": "none", "dimensions_of_bonding": 3, "is_polar": true, "nearest_neighbours_Å": {"Ag–Ag": 2.92, "Sr–Ag": 3.34, "Ba–Ag": 3.45}, "neighbours": {"Ba": "7 Ag (2 at 3.45, 4 at 3.47 and 1 at 3.55 Å) and 6 Sr (2 at 4.18 and 4 at 4.31 Å)", "Sr": "7 Ag (2 at 3.34, 4 at 3.44 and 1 at 3.70 Å) and 6 Ba (2 at 4.18 and 4 at 4.31 Å)", "Ag1": "2 Ag at 2.92 Å (113° apart), 4 Sr at 3.44 Å and 3 Ba (2 at 3.45 and 1 at 3.55 Å)", "Ag2": "2 Ag at 2.92 Å (113° apart), 3 Sr (2 at 3.34 and 1 at 3.70 Å) and 4 Ba at 3.47 Å"}, "lowest_mixture_of_other_formulas": [{"formula": "BaAg", "space_group": "Pnma", "share_of_atoms": 0.5, "formation_energy_eV_per_atom": -0.267, "structure_is_from": "the Materials Project"}, {"formula": "SrAg", "space_group": "Pnma", "share_of_atoms": 0.5, "formation_energy_eV_per_atom": -0.289, "structure_is_from": "the Materials Project"}], "energy_above_that_mixture_meV_per_atom": 8}, "structure": {"cell": {"a": 4.864, "b": 4.571, "c": 12.269}, "sites": [["Ba", "2a", 0, 0, 0], ["Sr", "2b", 0.5, 0, 0.2774], ["Ag", "2a", 0, 0, 0.7111], ["Ag", "2b", 0.5, 0, 0.5787]], "relaxed_in": "r²SCAN", "before_relaxation": {"source": "a calculated one from the Alexandria database", "space_group": "Amm2", "cell": {"a": 4.833, "b": 4.649, "c": 12.419}, "sites": [["Ba", "2a", 0, 0, 0], ["Sr", "2b", 0.5, 0, 0.278], ["Ag", "2a", 0, 0, 0.7137], ["Ag", "2b", 0.5, 0, 0.5763]]}}, "notes_on_the_results": {"notes": ["The relaxed crystal is itself among the listed phases, one from Alexandria.", "No lower state came from starting with parallel spins."]}, "run_times": {"relaxation_and_ground_state": ["The learned potential PET-MAD, first guess at the structure, which DFT may not use (4 atoms): 19 s on 4 vCPUs (Intel Xeon).", "r²SCAN single point, 4 runs (4 atoms): from 6 s (240 k-points, light settings) to 14 s (240 k-points, spin-polarised, light settings) on 4 vCPUs (AMD EPYC), summing to 44 s.", "r²SCAN relaxation (4 atoms, 270 k-points, 4 steps): 11 s on 4 vCPUs (AMD EPYC).", "r²SCAN relaxation (4 atoms, 1,600 k-points, 5 steps): 24 s on 16 vCPUs (AMD EPYC).", "r²SCAN single point with band energies (4 atoms, 320 k-points, bands at 284 k-points): 21 s on 4 vCPUs (AMD EPYC).", "Together these used 13 vCPU-minutes."]}}